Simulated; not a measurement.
{"formula": "Rb2Np3HfO12", "space_group": "R-3m", "property": "relaxed structure and formation energy", "method": {"name": "r²SCAN", "program": "dft", "known_error": "On compounds of Pa to Cm in our tests, with or without rVV10, it missed over 50 measured formation enthalpies by 0.07 to 0.08 eV per atom and 147 volumes by 2.2% on average."}, "notes": ["A learned potential took the relaxation's first steps, and DFT finished it. No distortion of lower symmetry was looked for, except any that an order of spins or orbitals brings, so the crystal may be unstable against one.", "The values with spin–orbit coupling rest on a further run, with no atom moved and the spins started along c. All the others leave it out. With Pa to Cm we haven't tested the coupling's effect on the formation energy against measurement, and it can differ much between functionals and between programs.", "The hull is built from a list of measured and predicted phases of these elements, in the same method. Most of those were relaxed by a learned potential and then loosely by DFT, which in a few left the potential's cell as it was.", "In our tests the cohesive energies of 22 transition metals missed by 0.4 eV per atom on average, and a compound carries its elements' errors in proportion.", "In our tests the cohesive energies of Th to Cm missed by up to 1 eV per atom.", "A label such as O1 counts that element's sites, in the structure's order.", "The formation energy is relative to bcc Rb, α-Np, hcp Hf and O₂ molecules.", "Our list of phases has no other structure of this formula, so none was compared.", "A partly filled 5f shell has several states in r²SCAN, and a calculation can end in one that is up to 0.1 eV per atom above the lowest, with another gap and another ranking of the magnetic orders.", "The moments on neptunium are the spins alone, without the orbital moment, which opposes the spin and is usually as large or larger. The real moments on neptunium, and their order, may be quite different, or they may vanish.", "Neptunium has no stable isotope, so this crystal is radioactive.", "Its gap is called direct or indirect in the zone of the magnetic cell, which is twice as large as the crystal's primitive cell and folds its bands. r²SCAN puts the filled 5f levels of neptunium too high and the empty ones too low, so the real gap may be much wider than r²SCAN's, as it was by 1.5 to 2 eV in our tests of three dioxides.", "With spin–orbit coupling a gap in r²SCAN is usually too narrow, so it needn't be nearer the real one than the gap without.", "r²SCAN can choose the wrong magnetic order, or give one to a crystal that really has none."], "caution": "Some of these results are doubtful; see the notes after them.", "structure": {"cell": {"a": 7.828, "c": 18.341}, "sites": [["Rb", "6c", 0, 0, 0.3728], ["Np", "9d", 0.5, 0, 0.5], ["Hf", "3a", 0, 0, 0], ["O", "18h", 0.1269, 0.8731, 0.9373], ["O", "18h", 0.1284, 0.8716, 0.1905]], "relaxed_in": "r²SCAN", "before_relaxation": {"source": "a calculated one from the Alexandria database", "space_group": "R-3m", "cell": {"a": 7.88, "c": 18.507}, "sites": [["Rb", "6c", 0, 0, 0.3733], ["Np", "9d", 0.5, 0, 0.5], ["Hf", "3a", 0, 0, 0], ["O", "18h", 0.1266, 0.8734, 0.9373], ["O", "18h", 0.1283, 0.8717, 0.1903]]}}, "values": {"formation_energy_eV_per_atom": -3.017, "energy_above_hull_meV_per_atom": 36, "cohesive_energy_eV_per_atom": 6.07, "band_gap_eV": 1.68, "gap_is_direct": true, "least_direct_gap_eV": 1.68, "density_g_per_cm3": 6.41, "volume_Å3_per_atom": 18.03, "magnetic_order": "antiferromagnetic", "kind_of_order_is_decided_in_this_method": false, "net_moment_μB_per_formula_unit": 0.0, "formation_energy_with_spin_orbit_eV_per_atom": -3.065, "band_gap_with_spin_orbit_eV": 1.37, "dimensions_of_bonding": 3, "is_polar": false, "nearest_neighbours_Å": {"Np–O": 1.98, "Hf–O": 2.07, "Rb–O": 3.36}, "neighbours": {"Rb": "18 O at 3.36 to 3.97 Å", "Np": "6 O (2 at 1.98 and 4 at 2.10 Å) [NpO₆ octahedron]", "Hf": "6 O at 2.07 Å [HfO₆ octahedron]", "O1": "1 Np at 1.98 Å, 1 Hf at 2.07 Å and 1 Rb at 3.37 Å", "O2": "2 Np at 2.10 Å (138° apart) and 3 Rb (1 at 3.36, 1 at 3.77 and 1 at 3.92 Å)"}, "shortest_distances_of_other_pairs_Å": {"Np–Hf": 3.8, "Np–Np": 3.91}, "lowest_mixture_of_other_formulas": [{"formula": "Rb2Np2O7", "space_group": "Imma", "share_of_atoms": 0.611, "formation_energy_eV_per_atom": -2.879, "structure_is_by_analogy": true}, {"formula": "NpO3", "space_group": "I4/mcm", "share_of_atoms": 0.222, "formation_energy_eV_per_atom": -2.971, "structure_is_by_analogy": true}, {"formula": "HfO2", "space_group": "P2_1/c", "share_of_atoms": 0.167, "formation_energy_eV_per_atom": -3.802, "structure_is_from": "the Materials Project"}], "energy_above_that_mixture_meV_per_atom": 36}, "notes_on_the_results": {"notes": ["Through its 6 O, Np shares corners with 4 Np (Np–O–Np 138°) and 2 Hf. Through its 6 O, Hf shares corners with 6 Np. That count leaves out Rb.", "The magnetic order is undecided, since the lowest states are too close to rank with confidence.", "Its band edges weren't searched for again with spin–orbit coupling, so its gap with that may be too wide."]}, "run_times": {"relaxation_and_ground_state": ["The learned potential PET-OMat, first guess at the structure, which DFT may not use (18 atoms): 9 s on 4 vCPUs (AMD EPYC).", "r²SCAN single point, 6 runs (18 atoms): from 18 s (3×3×3 k-mesh, light settings) to 73 s (4×4×4 k-mesh, spin-polarised, light settings) on 4 vCPUs (Intel Xeon), summing to 4.9 min.", "r²SCAN single point, 14 runs (spin-polarised): from 13 s (36 atoms, 25 k-points, light settings) to 3.8 min (36 atoms, 32 k-points, light settings) on 16 vCPUs (Intel Xeon), summing to 16 min.", "r²SCAN relaxation (18 atoms, 3×3×3 k-mesh, spin-polarised, 5 steps): 40 s on 16 vCPUs (Intel Xeon).", "r²SCAN single point with band energies, 3 runs (36 atoms, spin-polarised): from 81 s (16 k-points, bands at 8 k-points) to 3.9 min (64 k-points, bands at 54 k-points) on 16 vCPUs (Intel Xeon), summing to 7.7 min.", "r²SCAN+SOC single point with band energies (36 atoms, 16 k-points, bands at 8 k-points): 8.2 min on 16 vCPUs (Intel Xeon).", "Together these used 9.0 vCPU-hours."]}}